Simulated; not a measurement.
{"formula": "Ba3Fe2PtO9", "space_group": "P6_3mc", "property": "electronic permittivity and Born charges", "method": {"name": "HSE06 perturbation theory, with the ions held, on the structure from r²SCAN+U (U = 2.5 eV on Fe), in its magnetic order", "program": "dft", "known_error": "In our tests of HSE06 on 15 magnetic insulators, beside four in which it gave no value or didn't finish, the electronic permittivity was typically 6% from the measured one, and no crystal's mean error was much over 10%, except in two compounds of Eu, whose values were 20 and 51% too high, but no tested crystal had a moment on a 4d or 5d metal."}, "notes": ["The indices and the reflectance, at normal incidence, hold well below the gap and above the vibrations, and the polarisability is by Clausius and Mossotti's relation. A single permittivity is a mean over directions, and the single index and the reflectance follow from the mean electronic permittivity. The principal indices are listed lowest first, and the birefringence is their spread.", "Tensors have x along a and y in the plane of a and b, and a Born tensor is that of the atom at its site's listed position, with a row for each direction of the field. An element's sites are numbered in the structure's order.", "The structure's stability wasn't tested in HSE06.", "The remaining notes are on the crystal's structure and ground state.", "The ground state's band edges weren't searched for again with spin–orbit coupling, so its gap with that may be too wide. The ground state's two gaps alone don't show whether spin–orbit coupling has inverted the bands.", "In our tests on oxides, the gap in r²SCAN with a U missed measured ones by 0.5 eV on average, and was about as often too wide as too narrow.", "r²SCAN+U can choose the wrong magnetic order, or give one to a crystal that really has none."], "caution": "Some of these results are doubtful; see the notes after them.", "structure": {"cell": {"a": 5.699, "c": 14.095}, "sites": [["Ba", "2a", 0, 0, 0], ["Ba", "2b", "1/3", "2/3", 0.1617], ["Ba", "2b", "1/3", "2/3", 0.8377], ["Fe", "2a", 0, 0, 0.2518], ["Fe", "2b", "1/3", "2/3", 0.5978], ["Pt", "2b", "1/3", "2/3", 0.4081], ["O", "6c", 0.1655, 0.8345, 0.3262], ["O", "6c", 0.1719, 0.8281, 0.6647], ["O", "6c", 0.483, 0.517, 0.5021]], "relaxed_in": "r²SCAN+U (U = 2.5 eV on Fe)", "starting_structure": "a guess, made by putting other elements into another crystal's structure, and relaxing or resizing it with learned potentials"}, "values": {"electronic_permittivity": 7.73, "refractive_index": 2.78, "principal_refractive_indices": [2.642, 2.642, 3.04], "birefringence": 0.397, "reflectance_below_the_gap": 0.222, "electronic_polarisability_Å3_per_formula_unit": 32.7, "electronic_permittivity_tensor": [[6.98, 0, 0], [0, 6.98, 0], [0, 0, 9.24]], "born_charges_e": [{"site": "Ba1", "mean": 2.63, "tensor": [[2.98, 0, 0], [0, 2.98, 0], [0, 0, 1.94]]}, {"site": "Ba2", "mean": 2.97, "tensor": [[3.14, 0, 0], [0, 3.14, 0], [0, 0, 2.63]]}, {"site": "Ba3", "mean": 3.18, "tensor": [[3.02, 0, 0], [0, 3.02, 0], [0, 0, 3.49]]}, {"site": "Fe1", "mean": 5.96, "tensor": [[5.8, 0, 0], [0, 5.8, 0], [0, 0, 6.3]]}, {"site": "Fe2", "mean": 3.06, "tensor": [[2.6, 0, 0], [0, 2.6, 0], [0, 0, 3.99]]}, {"site": "Pt", "mean": 2.78, "tensor": [[2.15, 0, 0], [0, 2.15, 0], [0, 0, 4.04]]}, {"site": "O1", "mean": -2.74, "tensor": [[-2.7, 0.57, -0.71], [0.57, -2.04, 0.41], [-2.01, 1.16, -3.47]]}, {"site": "O2", "mean": -2.21, "tensor": [[-2.84, 0.93, 0.94], [0.93, -1.77, -0.54], [1.28, -0.74, -2.01]]}, {"site": "O3", "mean": -1.92, "tensor": [[-2.33, 0.78, 0], [0.78, -1.43, 0], [-0.06, 0.03, -1.98]]}]}, "ground_state": {"method": "r²SCAN+U", "program": "dft", "energy_above_hull_meV_per_atom": 0, "magnetic_order": "antiferromagnetic"}, "notes_on_the_results": {"notes": ["For one entry of the Born tensor of the site Pt, PBEsol+U, on its own structure, gives 1.96 e and HSE06 gives 4.04 e. So large a difference is rare in our runs, and either calculation's Born charges may be far off, as may any figure that rests on them.", "Where the gap without exact exchange is narrow or closed, as it is here, HSE06's electronic permittivity can be far off.", "Spin–orbit coupling may invert the bands, and these values, which leave it out, could then be far off."]}, "run_times": {"this_property": ["HSE06 single point (30 atoms, 32 k-points, spin-polarised): 13 min on 16 vCPUs (Intel Xeon).", "HSE06 DFPT permittivity and Born charges with their ground state (30 atoms, 32 k-points, further k-points of its own for the field's response, spin-polarised): 34 min on 32 vCPUs (Intel Xeon).", "Together these used 22 vCPU-hours."]}}